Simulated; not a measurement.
{"formula": "VPdPt2", "space_group": "I4/mmm", "property": "Bader charges", "method": {"name": "r²SCAN, with Bader's analysis of the density", "program": "our DFT code", "known_error": "In our tests on over 100 crystals, our DFT code's and VASP's mean charges of an element differed by 0.01 e in the median, and by about 0.3 e at most, in perchlorates, where our DFT code's match a calculation with all the electrons."}, "notes": ["A Bader charge is not an oxidation state: in a salt it's usually smaller, and in an alloy it also counts how the atoms share the space.", "Our own script averages the atoms' charges, and gives any maximum of the density on a bond between two like atoms of a non-metal or metalloid to those atoms.", "Electrons between the atoms, as in an electride, count as an atom's unless the density has a maximum there.", "The values leave out spin–orbit coupling.", "The remaining notes are on the crystal's structure and ground state.", "r²SCAN can give a metal moments that are too large, or that the real one lacks, and can choose the wrong order."], "structure": {"cell": {"a": 3.865, "c": 7.817}, "sites": [["V", "2a", 0, 0, 0], ["Pd", "2b", 0, 0, 0.5], ["Pt", "4d", 0, 0.5, 0.25]], "relaxed_in": "r²SCAN", "starting_structure": "a calculated one from the Open Quantum Materials Database"}, "values": {"mean_charges_e": {"V": 1.39, "Pd": -0.21, "Pt": -0.59}, "mean_basin_volumes_Å3": {"V": 9.3, "Pd": 14.6, "Pt": 17.2}}, "ground_state": {"method": "r²SCAN", "program": "our DFT code", "energy_above_hull_meV_per_atom": 0, "magnetic_order": "antiferromagnetic"}, "run_times": {"this_property": ["Our DFT code, r²SCAN single point with Bader charges (8 atoms, 810 k-points, spin-polarised): 27 s on 16 vCPUs (AMD EPYC)."]}}